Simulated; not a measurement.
{"series": "A molecule breaks one of a surface atom's bonds (the etchant: HBr; the proton's relay: none; the surface: Si(100)-(2×1), with one H on each dimer atom; the site: 1; the atom's end groups: Br; the atom's bonds to the solid: 3; the kind of bond: one to the solid)", "what_changes": "the bond", "about": "These values are gathered from the members' own records, and the series may have further members that aren't given here. A pair of members is compared in the methods that have both. The methods disagree on it if two put it in opposite orders, each by more than any stated margin, and it's otherwise too close to tell if one is within that margin. Signs are counted likewise. A percentage is null where the mean size is within the margin. Agreement between methods doesn't show that they're right.", "quantities": [{"quantity": "the reaction energy, in eV", "methods_and_checks": ["Plane-wave PAW DFT on slabs in VASP 6.6.1, with no zero-point terms. A learned potential proposed the structures, r²SCAN+rVV10 converged them, and any other method is a single point on those. Where 17 saddles from the same search were set against experiments, mostly for small molecules on silicon and metals, r²SCAN+rVV10's energy from the gas was off by 0.38 eV on average (70% of their mean size), and too low in 16. Against seven measured activation energies of eliminations from silanes, halodisilanes and germanes in the gas, r²SCAN+rVV10 with zero-point terms was off by 0.18 eV on average (8%), and missed our mark on the changes between like reactions (0.28 eV off, or about 100% of their mean size). On those molecules ωB97M-V (7%) and CCSD(T) (5%) met our marks. The highest step of one atom's removal didn't predict the measured activation energies of eight whole etches of Si and SiO₂, and missed our mark. Three of those, all by halogens or their atoms, had a stage for which no path to a stable product was found, and the other five were off by 0.8 eV on average (about 80%). These checks, and any counts of repeated searches, are from calculations in our DFT code, another code. The quickest 26 of 28 steps that were searched afresh in both codes had the same sort of outcome, though in one a search found only a part of the path. Their r²SCAN+rVV10 barriers and other energies differed by a mean 0.018 eV (under 2%), and by at most 0.05 eV but for two reaction energies (0.13 and 0.28 eV), whose searches probably found different products. The other 2 weren't compared. RPBE has no dispersion term, so can put a state that dispersion binds, as it does a large adsorbed molecule, far too high. The methods' agreement is therefore also counted without it."], "members": [{"member": "to *Si (a back bond)", "note": "Its own record lists a doubt.", "r²SCAN+rVV10": -0.06, "HSE06-D3(BJ)": -0.07, "rev-vdW-DF2": -0.08, "RPBE": 0.51}, {"member": "to *SiH (a dimer bond)", "note": "Its own record lists a doubt.", "r²SCAN+rVV10": -0.58, "HSE06-D3(BJ)": -0.68, "rev-vdW-DF2": -0.56, "RPBE": 0.27}], "agreement": {"margin": 0.03, "all methods but RPBE": {"on_each_member's_sign": {"agree": 2, "disagree": 0}, "on_each_pair's_order": {"agree": 1, "disagree": 0}}, "all methods": {"on_each_member's_sign": {"agree": 0, "disagree": 2}, "on_each_pair's_order": {"agree": 1, "disagree": 0}}, "HSE06-D3(BJ) against r²SCAN+rVV10": {"on_each_member's_sign": {"agree": 2, "disagree": 0}, "on_each_pair's_order": {"agree": 1, "disagree": 0}, "mean_difference": -0.055, "mean_absolute_difference_as_percent_of_the_mean_size": 17.2, "mean_absolute_difference_in_changes_between_members_as_percent_of_their_mean_size": 17.3}, "rev-vdW-DF2 against r²SCAN+rVV10": {"on_each_member's_sign": {"agree": 2, "disagree": 0}, "on_each_pair's_order": {"agree": 1, "disagree": 0}, "mean_difference": 0.0, "mean_absolute_difference_as_percent_of_the_mean_size": 6.2, "mean_absolute_difference_in_changes_between_members_as_percent_of_their_mean_size": 7.7}, "RPBE against r²SCAN+rVV10": {"on_each_member's_sign": {"agree": 0, "disagree": 2}, "on_each_pair's_order": {"agree": 1, "disagree": 0}, "mean_difference": 0.71, "mean_absolute_difference_as_percent_of_the_mean_size": 221.9, "mean_absolute_difference_in_changes_between_members_as_percent_of_their_mean_size": 53.8}}}]}